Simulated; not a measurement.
{"formula": "SiC", "crystal": "4H-SiC", "space_group": "P6_3mc", "property": "how much a point defect lowers the lattice thermal conductivity", "of": {"defect": "Ba on Si's site", "site": "2a (0, 0, 0)", "charge": -2, "unpaired_electrons": 0, "guest's_distance_from_that_site_in_r²SCAN_Å": 0.19, "masses_amu": {"Ba": 137.3, "Si": 28.1}, "1e20_per_cm3_as_percent_of_the_atoms": 0.1}, "series": ["Defects on Si's site in 4H-SiC, at a charge of −2, as scatterers of heat", "Ba on Si's site in 4H-SiC, at each charge, as a scatterer of heat", "Ba on Si's site in different crystals, at a charge of −2, as a scatterer of heat"], "method": {"programs": "VASP 6.6.1 for the forces, phono3py 4.13 for three-phonon scattering and the Boltzmann equation, FourPhonon 1.3 for four-phonon scattering, and our own scripts for the sum over the three lowest branches, isotope scattering (by Tamura's formula), relaxations, force constants and T-matrix", "steps": ["The defect's spin and starting structure were taken from a separate search of ours in VASP, among several structures. By that search's energies in r²SCAN, set against HSE06's band edges, this is its stable charge for Fermi levels from 2.08 to 3.14 eV above the valence-band top, in a gap of 3.14 eV.", "It was relaxed in r²SCAN in supercells of 72 and 256 sites, and from r²SCAN's structure in HSE06 and in PBEsol in 72, each at that method's own lattice constants, in a uniform background charge. Since one k-point can distort a defect in the small supercell, r²SCAN relaxed it there with 3 symmetric ones, and the force that one alone then leaves was taken out of the other two methods' relaxations. Its distances and stretching constants are given for the large supercell in r²SCAN, and for the small one in the other two.", "In each of those, force constants were calculated for the guest and its first neighbours, and for any far-moved or spin-bearing atoms and their neighbours, by moves of ±0.02 Å, with symmetry used for equivalent atoms. In r²SCAN's small supercell that was done for the nearest 19 atoms, out to about the second neighbours, and every method takes the outer ones' part from there. HSE06 and PBEsol take the change from the small supercell to the large one from r²SCAN. Further out, to about 8 Å, the change in the force constants comes from the defect's strain and the pure crystal's third-order constants.", "Each phonon's rate of scattering is the T-matrix's, which holds to all orders for one defect in an endless crystal (after Mingo and others, 2010). It's averaged over the defect's orientations, multiplied by the concentration, and added to the phonon's other rates. A rate that is given for a frequency is a weighted mean over the phonons within about 12% of it, each scaled to it as the fourth power (or within about 20% and as the square, for the pure crystal's). So near a sharp resonance it can be far from the rate at that very frequency. Mass and bonds interfere, so their separate parts don't add up to the whole. A resonance here is a frequency at which one scattering channel's phase shift rises through an odd multiple of π/2, where that channel scatters as strongly as it can. It may be sharp or very broad, and is counted only if the shift goes on by at least 0.1π before it falls back. The shifts are found with the crystal's spectrum smoothed over about 0.2% of its highest frequency, so a resonance that needs a sharper feature of that spectrum, such as a flat band's edge, isn't counted. In 200 tests on coarser grids of frequencies and wavevectors, 96% gave the same result within 3%. In the others the lowest resonance moved by up to 60%, or was found on only one grid.", "The pure crystal was relaxed in each method, at 0 K and with no thermal expansion. HSE06's was relaxed in r²SCAN with the hybrid's change in the forces and stress added, as found in a supercell of 72 atoms.", "Its harmonic force constants come from moving each atom by ±0.02 Å, in r²SCAN in a supercell of 256 atoms. HSE06's and PBEsol's are those, plus the method's own difference from r²SCAN in 72 atoms. Each supercell has one k-point, away from Γ, and a cutoff of 420 eV. The dipoles' long-range part has VASP's Born charges in PBEsol, and the electronic permittivity in r²SCAN from our DFT code. It's multiplied by 1.02 in HSE06 and 0.92 in PBEsol, as fitted to their distant force constants.", "Its third- and fourth-order constants were fitted to the forces in small, randomly shaken supercells, in r²SCAN and in PBEsol. HSE06 has no fit of its own. It takes r²SCAN's, with the third order multiplied by 1.03, the ratio of the two methods' cubic forces in one shaken supercell.", "The conductivity is the lattice's alone, with three-phonon, four-phonon and natural isotope scattering, and is a mean over directions unless one is named. Relaxation times were summed over a mesh of 3,703 wavevectors, except in the three lowest branches, which our own script summed over 6,000 distinct ones that crowd towards Γ. There the three- and four-phonon rates are interpolated, with the three-phonon ones near Γ calculated on meshes two and four times as fine. For longer waves than were calculated, both are taken to fall as the square of the frequency. What the full solution of the Boltzmann equation adds to the relaxation times' result was taken from a mesh of 1,125 wavevectors, and the tunnelling between branches was added."], "known_error": "This method missed our pass mark against measurements at 300 K. For 11 impurities that give few free carriers, r²SCAN's added thermal resistivity is typically off by a factor of 1.6, either way, where the mark was 1.5. The worst three are off by 2.5 to 3, and the conductivity itself typically by 22%. Of 21 pairs of their samples that differ clearly, 15 are in the right order. A twelfth impurity gave no result. It's much worse for dopants that give free carriers. For five in Si, 3C-SiC and GaN, the measured added resistivity is typically four times r²SCAN's, and can be far more, probably because the carriers' own scattering is left out. So these values aren't those of a crystal with that many free carriers. The change in the force constants is cut off beyond the nearest atoms, in every method alike. Against r²SCAN's own forces for a frozen sound wave, on ten dopants, that put the bonds' part of the scattering off by about 10% in the middle of the acoustic band, and by a typical factor of 1.5 (2.7 at worst) at the lowest frequencies tested, either way. Against published calculations of 12 defects, r²SCAN's added resistivity is within 40% for nine. For three shallow dopants it's about two to four times smaller than theirs, which we haven't explained."}, "results": {"r²SCAN": {"mean_conductivity_at_300_K_without_free_carriers_W_per_m_K": {"pure": 412, "1e17 per cm³": 407, "1e18 per cm³": 380, "1e19 per cm³": 280, "1e20 per cm³": 115, "1e21 per cm³": 31.1}, "defects_per_cm3_that_lower_it_by": {"a tenth": 1.4e+18, "half": 2.7e+19}, "with_1e20_defects_per_cm3": {"fall_at_300_K_percent": 72, "added_thermal_resistivity_at_300_K_m_K_per_kW": 6.3, "conductivity_at_300_K_with_part_of_the_scattering_W_per_m_K": {"the change of mass alone": 148, "the change of the bonds alone": 165}, "other_conductivities_W_per_m_K": {"across c, at 300 K": {"pure": 438, "with_defects": 119}, "along c, at 300 K": {"pure": 360, "with_defects": 107}, "at 200 K": {"pure": 898, "with_defects": 159}, "at 400 K": {"pure": 260, "with_defects": 94.2}, "at 600 K": {"pure": 150, "with_defects": 71.5}, "with boundaries that limit free paths to 20 nm, at 300 K": {"pure": 32.1, "with_defects": 23.1}, "with boundaries that limit free paths to 100 nm, at 300 K": {"pure": 93.8, "with_defects": 45.9}, "with boundaries that limit free paths to 1000 nm, at 300 K": {"pure": 233, "with_defects": 68.9}}, "below_which_half_of_the_heat_is_carried_by_relaxation_times_at_300_K": {"frequency_THz": {"pure": 5.1}, "free_path_nm": {"pure": 700}}, "mean_scattering_rates_of_phonons_at_300_K_per_ns": {"2 THz": {"by_the_defects": 5.5, "by_their_mass_alone": 1.5, "by_their_bonds_alone": 0.7, "in_the_pure_crystal": 1.9}, "3 THz": {"by_the_defects": 800, "by_their_mass_alone": 13, "by_their_bonds_alone": 4.1, "in_the_pure_crystal": 6.6}, "4 THz": {"by_the_defects": 150, "by_their_mass_alone": 110, "by_their_bonds_alone": 23, "in_the_pure_crystal": 6.6}, "6 THz": {"by_the_defects": 65, "by_their_mass_alone": 240, "by_their_bonds_alone": 330, "in_the_pure_crystal": 22}, "8 THz": {"by_the_defects": 140, "by_their_mass_alone": 71, "by_their_bonds_alone": 160, "in_the_pure_crystal": 30}, "12 THz": {"by_the_defects": 140, "by_their_mass_alone": 65, "by_their_bonds_alone": 100, "in_the_pure_crystal": 100}}}, "lowest_resonance": {"frequency_THz": 3.0}, "the_guest's_neighbours": [{"to": "3 C", "distance_Å": 2.41, "stretching_constant_eV_per_Å2": 9.0}, {"to": "1 C", "distance_Å": 2.49, "stretching_constant_eV_per_Å2": 8.0}], "Si's_neighbours_in_the_pure_crystal": [{"to": "4 C", "distance_Å": 1.88, "stretching_constant_eV_per_Å2": 10.2}], "principal_stiffnesses_against_moving_that_atom_alone_eV_per_Å2": {"Ba": [17.6, 17.6, 20.0], "Si in the pure crystal": [25.7, 26.7, 26.7]}}, "HSE06": {"mean_conductivity_at_300_K_without_free_carriers_W_per_m_K": {"pure": 454, "1e17 per cm³": 449, "1e18 per cm³": 418, "1e19 per cm³": 302, "1e20 per cm³": 119, "1e21 per cm³": 31.8}, "defects_per_cm3_that_lower_it_by": {"a tenth": 1.4e+18, "half": 2.5e+19}, "with_1e20_defects_per_cm3": {"fall_at_300_K_percent": 74, "added_thermal_resistivity_at_300_K_m_K_per_kW": 6.2, "conductivity_at_300_K_with_part_of_the_scattering_W_per_m_K": {"the change of mass alone": 156, "the change of the bonds alone": 170}, "other_conductivities_W_per_m_K": {"across c, at 300 K": {"pure": 482, "with_defects": 124}, "along c, at 300 K": {"pure": 396, "with_defects": 111}, "at 200 K": {"pure": 973, "with_defects": 162}, "at 400 K": {"pure": 287, "with_defects": 98.9}, "at 600 K": {"pure": 165, "with_defects": 75.9}, "with boundaries that limit free paths to 20 nm, at 300 K": {"pure": 33.0, "with_defects": 23.7}, "with boundaries that limit free paths to 100 nm, at 300 K": {"pure": 98.2, "with_defects": 47.6}, "with boundaries that limit free paths to 1000 nm, at 300 K": {"pure": 251, "with_defects": 71.9}}, "below_which_half_of_the_heat_is_carried_by_relaxation_times_at_300_K": {"frequency_THz": {"pure": 5.1}, "free_path_nm": {"pure": 820}}, "mean_scattering_rates_of_phonons_at_300_K_per_ns": {"2 THz": {"by_the_defects": 6.7, "by_their_mass_alone": 1.5, "by_their_bonds_alone": 0.76, "in_the_pure_crystal": 1.8}, "3 THz": {"by_the_defects": 920, "by_their_mass_alone": 13, "by_their_bonds_alone": 4.7, "in_the_pure_crystal": 6.0}, "4 THz": {"by_the_defects": 110, "by_their_mass_alone": 110, "by_their_bonds_alone": 32, "in_the_pure_crystal": 5.9}, "6 THz": {"by_the_defects": 64, "by_their_mass_alone": 240, "by_their_bonds_alone": 280, "in_the_pure_crystal": 20}, "8 THz": {"by_the_defects": 150, "by_their_mass_alone": 71, "by_their_bonds_alone": 160, "in_the_pure_crystal": 30}, "12 THz": {"by_the_defects": 140, "by_their_mass_alone": 65, "by_their_bonds_alone": 110, "in_the_pure_crystal": 91}}}, "lowest_resonance": {"frequency_THz": 2.9}, "the_guest's_neighbours": [{"to": "3 C", "distance_Å": 2.37, "stretching_constant_eV_per_Å2": 10.2}, {"to": "1 C", "distance_Å": 2.45, "stretching_constant_eV_per_Å2": 8.8}], "Si's_neighbours_in_the_pure_crystal": [{"to": "4 C", "distance_Å": 1.88, "stretching_constant_eV_per_Å2": 10.7}], "principal_stiffnesses_against_moving_that_atom_alone_eV_per_Å2": {"Ba": [17.5, 17.5, 20.2], "Si in the pure crystal": [26.3, 27.4, 27.4]}}, "PBEsol": {"mean_conductivity_at_300_K_without_free_carriers_W_per_m_K": {"pure": 415, "1e17 per cm³": 410, "1e18 per cm³": 381, "1e19 per cm³": 277, "1e20 per cm³": 111, "1e21 per cm³": 29.9}, "defects_per_cm3_that_lower_it_by": {"a tenth": 1.4e+18, "half": 2.5e+19}, "with_1e20_defects_per_cm3": {"fall_at_300_K_percent": 73, "added_thermal_resistivity_at_300_K_m_K_per_kW": 6.6, "conductivity_at_300_K_with_part_of_the_scattering_W_per_m_K": {"the change of mass alone": 144, "the change of the bonds alone": 155}, "other_conductivities_W_per_m_K": {"across c, at 300 K": {"pure": 440, "with_defects": 115}, "along c, at 300 K": {"pure": 363, "with_defects": 104}, "at 200 K": {"pure": 888, "with_defects": 151}, "at 400 K": {"pure": 262, "with_defects": 91.8}, "at 600 K": {"pure": 151, "with_defects": 69.9}, "with boundaries that limit free paths to 20 nm, at 300 K": {"pure": 31.6, "with_defects": 22.7}, "with boundaries that limit free paths to 100 nm, at 300 K": {"pure": 92.0, "with_defects": 45.2}, "with boundaries that limit free paths to 1000 nm, at 300 K": {"pure": 230, "with_defects": 67.9}}, "below_which_half_of_the_heat_is_carried_by_relaxation_times_at_300_K": {"frequency_THz": {"pure": 4.9}, "free_path_nm": {"pure": 850}}, "mean_scattering_rates_of_phonons_at_300_K_per_ns": {"2 THz": {"by_the_defects": 9.1, "by_their_mass_alone": 1.8, "by_their_bonds_alone": 0.91, "in_the_pure_crystal": 2.2}, "3 THz": {"by_the_defects": 790, "by_their_mass_alone": 16, "by_their_bonds_alone": 6.0, "in_the_pure_crystal": 6.0}, "4 THz": {"by_the_defects": 95, "by_their_mass_alone": 170, "by_their_bonds_alone": 49, "in_the_pure_crystal": 5.8}, "6 THz": {"by_the_defects": 65, "by_their_mass_alone": 170, "by_their_bonds_alone": 220, "in_the_pure_crystal": 23}, "8 THz": {"by_the_defects": 140, "by_their_mass_alone": 64, "by_their_bonds_alone": 150, "in_the_pure_crystal": 35}, "12 THz": {"by_the_defects": 140, "by_their_mass_alone": 65, "by_their_bonds_alone": 99, "in_the_pure_crystal": 100}}}, "lowest_resonance": {"frequency_THz": 2.8}, "the_guest's_neighbours": [{"to": "3 C"}, {"to": "1 C", "distance_Å": 2.46, "stretching_constant_eV_per_Å2": 8.0}], "Si's_neighbours_in_the_pure_crystal": [{"to": "4 C", "distance_Å": 1.89, "stretching_constant_eV_per_Å2": 10.3}], "principal_stiffnesses_against_moving_that_atom_alone_eV_per_Å2": {"Ba": [16.6, 16.6, 18.7], "Si in the pure crystal": [24.6, 25.6, 25.6]}}}, "structure": {"host": {"cell_in_Å": {"r²SCAN": {"a": 3.076, "c": 10.071}, "HSE06": {"a": 3.069, "c": 10.048}, "PBEsol": {"a": 3.079, "c": 10.08}}, "sites_in_r²SCAN": [["Si", "2a", 0.0, 0.0, 0.0], ["Si", "2b", 0.3333, 0.6667, 0.25], ["C", "2a", 0.0, 0.0, 0.1874], ["C", "2b", 0.3333, 0.6667, 0.4381]], "starting_structure": "a calculated one from the Alexandria database"}, "the_guest's_place_in_r²SCAN_as_fractions_of_the_cell": [0.0, 0.0, 0.019], "nearby_atoms_in_r²SCAN_in_Å_from_the_guest_with_x_along_a_and_y_in_the_plane_of_a_and_b": [["Ba", 0.0, 0.0, 0.0], ["C", 1.91, 1.1, -0.99], ["C", -1.91, 1.1, -0.99], ["C", 0.0, -2.2, -0.99], ["C", 0.0, 0.0, 2.49], ["Si", 0.0, 1.83, 2.46], ["Si", 1.59, -0.91, 2.46], ["Si", -1.58, -0.91, 2.46], ["Si", -1.59, 2.7, -0.23], ["Si", 1.54, -2.73, -0.23], ["Si", 3.13, 0.03, -0.23], ["Si", 1.59, 2.7, -0.23], ["Si", -3.13, 0.03, -0.23], ["Si", -1.54, -2.73, -0.23], ["Si", 1.6, 0.92, -2.74], ["C", 0.0, 0.0, -3.3], ["Si", -1.6, 0.92, -2.74], ["Si", 0.0, -1.84, -2.74]]}, "notes": {"on all the methods": ["These values are for this defect alone, spread at random, with no clusters or precipitates. The higher concentrations may be far more than the crystal can dissolve.", "A charged defect comes with free carriers or with other defects that balance its charge, and their own scattering is left out, as is any heat that carriers conduct. For a shallow dopant, the free carriers can scatter more than the dopant does.", "The charge's pull on the ions is included only within the supercell. In 16 tests in r²SCAN, carrying it on to 11 Å by Coulomb's law typically raised the added resistivity by about 10% (from −4 to +21%), so it's probably a little low here, unless other charges screen that pull. The rates at the lowest frequencies typically rose by half, and at most nearly threefold, while some others fell. In 56 more tests it moved the lowest resonance by over 10% in about a tenth, and at most by a factor of two.", "Spin–orbit coupling is left out.", "In r²SCAN, the added resistivity at 1e20 per cm³ changes by 4.8% without the finest mesh of wavevectors, by relaxation times, and by 0.24% if the second neighbours' own force constants come from the strain alone.", "In the small supercell, one k-point leaves a force of up to 0.38 eV/Å in r²SCAN on the structure that was relaxed with several. So the defect feels its periodic images strongly there, and the other methods' differences from r²SCAN are less sure.", "The pure crystal's own force constants and scattering rates were calculated once beforehand, in 392 core-hours, which the runs below leave out.", "VASP prints its BRMIX warning once in a charged cell's first, rough run, since that starts from neutral atoms' density. That one is harmless."], "on r²SCAN": ["Left free, it lost some of the symmetry of r²SCAN's structure in the small supercell, but gained only 2 meV by that. The single k-point lacks that symmetry too and is the likely cause, so it was relaxed again with the symmetry held, and that is the structure used."]}, "run_times": ["r²SCAN relaxation in VASP, 4 runs (72 to 256 atoms): 521 to 2,060 s each on 32 vCPUs (AMD EPYC, Intel Xeon).", "r²SCAN relaxation in VASP (72 atoms): 72 s on 16 vCPUs (AMD EPYC).", "r²SCAN force constants in VASP (72 atoms): 1,682 s on 16 vCPUs (Intel Xeon).", "the change in the force constants, and the supercell's stability, 4 runs: 2 to 3 s each on 4 vCPUs (AMD EPYC, Intel Xeon).", "r²SCAN force constants in VASP, 7 runs (256 atoms): 1,575 to 4,050 s each on 32 vCPUs (AMD EPYC, Intel Xeon).", "the T-matrix, and the Boltzmann equation in phono3py, 3 runs: 322 to 383 s each on 16 vCPUs (AMD EPYC).", "the scattering's phase shifts, for any resonances, 3 runs: 52 to 72 s each on 16 vCPUs (AMD EPYC).", "HSE06 relaxation in VASP (72 atoms): 451 s on 16 vCPUs (AMD EPYC).", "HSE06 force constants in VASP, 2 runs (72 atoms): 1,051 to 2,513 s each on 16 vCPUs (AMD EPYC).", "PBEsol relaxation in VASP (72 atoms): 85 s on 16 vCPUs (AMD EPYC).", "PBEsol force constants in VASP (72 atoms): 751 s on 16 vCPUs (AMD EPYC)."]}